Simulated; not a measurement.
{"formula": "NbSe2", "space_group": "P6_3/mmc", "property": "plasma frequency and Fermi velocity", "method": {"name": "r²SCAN+rVV10", "program": "The DFT code and BoltzTraP2 26.3.1", "known_error": "In our tests on 28 metals, its plasma frequencies missed the measured ones by 13% in the median and were mostly too high, most of all in the magnets Fe and FeSn, at 1.7 and 2.6 times the measured."}, "notes": ["BoltzTraP2 interpolated the bands from 280 irreducible k-points. The sums over the Fermi surface are at 300 K, without spin–orbit coupling. The plasma frequency is Drude's, unscreened. All electrons are taken to have one mean free path λ, which isn't calculated. Correlations that make electrons heavier are left out.", "These are the figures of the magnetic order that is given, and can change much with that order.", "The remaining notes are on the crystal's structure and ground state.", "r²SCAN+rVV10 can give a metal moments that are too large, or that the real one lacks, and can choose the wrong order."], "caution": "The crystal's structure or ground state is in some doubt; see the notes after the results.", "structure": {"cell": {"a": 3.472, "c": 12.993}, "sites": [["Nb", "2c", "1/3", "2/3", 0.25], ["Se", "4f", "1/3", "2/3", 0.6216]], "relaxed_in": "r²SCAN+rVV10", "starting_structure": "a calculated one from the Materials Project"}, "values": {"plasma_frequency_eV": 1.53, "rms_fermi_velocity_1e5_m_per_s": 2.73, "resistivity_times_mean_free_path_1e-16_ohm_m2": 64.3, "lowest_plasma_frequency_eV": 1.33, "highest_plasma_frequency_eV": 1.62, "resistivity_times_mean_free_path_along_best_axis_1e-16_ohm_m2": 57.7, "resistivity_times_mean_free_path_along_worst_axis_1e-16_ohm_m2": 83.1, "spin_polarisation_of_current_percent": 18}, "measured": ["Measured: plasma energy 1.21 eV (along c, conductivity sum rule to 8).", "Measured: plasma energy 2.71 eV (in the basal plane, conductivity sum rule to 8)."], "ground_state": {"method": "r²SCAN+rVV10", "program": "dft", "energy_above_hull_meV_per_atom": 0, "magnetic_order": "ferromagnetic", "kind_of_order_is_decided_in_this_method": false}, "notes_on_the_results": {"notes": ["The plasma frequency is 1.62 eV in the ab plane and 1.33 along c, with a root mean square of 1.53.", "The resistivity times λ is 57.7 × 10⁻¹⁶ Ω m² in the ab plane and 83.1 along c, with a harmonic mean of 64.3.", "The mean plasma frequency is 1.18 eV for the majority spin and 0.98 eV for the minority spin, which add in squares. In these sums the two spins have 0.06 and 0.21 states per eV and atom, with root-mean-square velocities of 4.55 and 1.96 × 10⁵ m/s. With one relaxation time, the current's spin polarisation is 18%, in favour of the majority spin.", "The remaining notes are on the crystal's structure and ground state.", "The magnetic order is undecided, since the lowest states are too close to rank with confidence."]}, "run_times": {"this_property": ["r²SCAN+rVV10 single point with band energies, 5 runs (6 atoms, 768 k-points, spin-polarised): from 17 s (bands at 63 k-points) to 26 s (bands at 320 k-points) on 16 vCPUs, summing to 1.9 min.", "BoltzTraP2, band interpolation and Boltzmann transport, 3 runs (6 atoms, 6 bands): from 3 s (63 irreducible k-points) to 5 s (280 irreducible k-points) on 4 vCPUs (Intel Xeon), summing to 12 s.", "Together these used 30 vCPU-minutes."]}}